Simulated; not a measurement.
{"formula": "SrInAsO", "space_group": "P6_3mc", "property": "Seebeck coefficient against doping and temperature", "of": {"carriers": "holes"}, "method": {"name": "Boltzmann equation at a constant relaxation time, on HSE06's bands with spin–orbit coupling, as our own script fitted them to its levels and r²SCAN's", "program": "The DFT code and BoltzTraP2 26.3.1", "known_error": "In our only tests with gaps over 1 eV in r²SCAN, on three oxides and TiCoSb, whose gaps reach 2.2 eV, it fell short of all 14 measured coefficients, typically by a third. Our checks add no k-points between the lines that a note describes, so a value can occasionally be off by several times what they show, above all where many bands cross near an edge, as in a supercell."}, "notes": ["Each mass is that of one parabolic band with as many holes and the same conductivity or Seebeck coefficient.", "While one sign of carrier conducts, the coefficient depends on how the relaxation time changes with energy, and not on its length. The second set of values has scattering in proportion to the density of states, which in doped crystals missed measurements by more, nearly always falling short, and sometimes had the wrong sign.", "Doping only moves the Fermi level in the static crystal's bands, which is crude at 10²¹ per cm³. Phonon drag and polarons are left out, and whether the crystal can be so doped or so heated isn't calculated.", "The remaining notes are on the crystal's structure and ground state.", "The gap of an oxide of Zn, Cd, In or tetravalent Sn in r²SCAN is often half the real one."], "caution": "Some of these results are doubtful; see the notes after them.", "values": {"net_doping_per_cm3": [1e+18, 1e+19, 1e+20, 1e+21], "seebeck_coefficient_microvolt_per_K": {"300 K": [399, 212, 82, 40], "600 K": [517, 323, 158, 71], "900 K": [596, 400, 220, 96]}, "seebeck_coefficient_with_scattering_by_density_of_states_microvolt_per_K": {"300 K": [332, 145, 23, 28], "600 K": [432, 238, 77, 48], "900 K": [501, 306, 131, 63]}, "seebeck_coefficient_by_axis_microvolt_per_K": {"a": {"300 K": [399, 212, 83, 40], "600 K": [517, 323, 158, 72], "900 K": [596, 400, 221, 97]}, "c": {"300 K": [403, 215, 74, 14], "600 K": [508, 313, 142, 33], "900 K": [572, 375, 192, 53]}}, "conductivity_over_relaxation_time_1e18_per_ohm_m_s": {"300 K": [0.089, 0.83, 5.9, 38], "600 K": [0.064, 0.63, 5.2, 39], "900 K": [0.052, 0.52, 4.7, 39]}, "conductivity_over_relaxation_time_by_axis_1e18_per_ohm_m_s": {"a": {"300 K": [0.13, 1.2, 8.6, 57], "600 K": [0.094, 0.92, 7.6, 57], "900 K": [0.077, 0.76, 6.9, 57]}, "c": {"300 K": [0.0067, 0.064, 0.45, 1.9], "600 K": [0.0048, 0.047, 0.38, 1.8], "900 K": [0.0036, 0.036, 0.31, 1.7]}}, "undoped_seebeck_coefficient_microvolt_per_K": {"900 K": -469}, "undoped_seebeck_coefficient_with_scattering_by_density_of_states_microvolt_per_K": {"900 K": -880}, "undoped_seebeck_coefficient_by_axis_microvolt_per_K": {"a": {"900 K": -406}, "c": {"900 K": -920}}, "undoped_conductivity_over_relaxation_time_1e18_per_ohm_m_s": {"900 K": 0.00015}, "undoped_conductivity_over_relaxation_time_by_axis_1e18_per_ohm_m_s": {"a": {"900 K": 0.0002}, "c": {"900 K": 5.7e-05}}, "undoped_carriers_of_each_sign_per_cm3": {"900 K": 730000000000000.0}, "fermi_level_below_the_valence_band_top_eV": {"300 K": [-0.06, 0.01, 0.12, 0.38], "600 K": [-0.18, -0.06, 0.09, 0.38], "900 K": [-0.34, -0.16, 0.04, 0.37]}, "conductivity_mass_in_electron_masses": {"300 K": [0.32, 0.34, 0.48, 0.73], "600 K": [0.44, 0.45, 0.54, 0.73], "900 K": [0.54, 0.54, 0.6, 0.73]}, "seebeck_mass_in_electron_masses": {"300 K": [0.48, 0.49, 0.62, 1.3], "600 K": [0.6, 0.61, 0.71, 1.2], "900 K": [0.74, 0.75, 0.82, 1.1]}, "highest_power_factor_over_relaxation_time_1e10_W_per_m_K2_s": {"300 K": 6.1, "600 K": 20, "900 K": 36}, "doping_at_that_power_factor_per_cm3": {"300 K": 1e+21, "600 K": 9e+20, "900 K": 9e+20}, "seebeck_coefficient_at_that_power_factor_microvolt_per_K": {"300 K": 40, "600 K": 74, "900 K": 104}, "with_a_coefficient_of_at_least_100_microvolt_per_K": {"highest_power_factor_over_relaxation_time_1e10_W_per_m_K2_s": {"300 K": 4.3, "600 K": 16}, "doping_at_that_power_factor_per_cm3": {"300 K": 4e+19, "600 K": 4e+20}, "seebeck_coefficient_at_that_power_factor_microvolt_per_K": {"300 K": 127, "600 K": 100}}, "gap_of_these_bands_eV": 1.63}, "structure": {"cell": {"a": 4.184, "c": 12.24}, "sites": [["Sr", "2b", "1/3", "2/3", 0], ["In", "2a", 0, 0, 0.224], ["As", "2b", "1/3", "2/3", 0.3059], ["O", "2a", 0, 0, 0.0539]], "relaxed_in": "r²SCAN", "starting_structure": "a guess, made by putting other elements into another crystal's structure, and relaxing or resizing it with learned potentials"}, "ground_state": {"method": "r²SCAN", "program": "dft", "energy_above_hull_meV_per_atom": 1, "magnetic_order": "none"}, "notes_on_the_results": {"notes": ["The bands are r²SCAN's, corrected by a fit to HSE06's own levels at 39 k-points. Near the edges the fit misses a point that is left out of it by about 1 meV, on average.", "The bands have a gap of 1.63 eV, against a gap of 1.31 eV in r²SCAN with spin–orbit coupling.", "The sums count the calculated bands' states within 1.2 eV of the band edges, with BoltzTraP2's limit on the Fermi function's argument (fd._FD_XMAX) set to 60. For the second set, our script finds the mean squared velocity at each energy in bins of 0.005 meV, on up to eight randomly shifted k-meshes.", "BoltzTraP2 interpolated the bands from 119 k-points that symmetry leaves distinct, and misses further points near the edges by about 1 meV. The crystal's lattice planes lie up to 12.2 Å apart, so each k-point near a band edge was put on a line of 12 across the zone, at right angles to those planes. As a check, the sums were repeated with lines of half as many, and with a Fourier series that is smoother from one line to the next, each time with other random shifts. That changes the given tables of Seebeck coefficients and conductivities by 3% or less, with a coefficient's size taken as at least 86 μV/K and at most 500.", "The undoped values hang on the gap, and the coefficient above all on the assumption that electrons and holes have the same relaxation time. At 900 K they hold only for a perfect crystal, since a real one's defects can outnumber so few carriers. At 300 and 600 K so few carriers cross the gap that they aren't given.", "The values without an axis are for grains of all orientations side by side. It can conduct under 5% as well along c as it does at best, so the coefficient there is of little use.", "The highest power factor is sought among the dopings of 10¹⁷ to 10²¹ per cm³ that give the coefficient the carriers' own sign, and leave the Fermi level within 0.5 eV of the gap. At 300 K it is still rising at one of those limits. At 300 and 600 K its coefficient is under 100 μV/K in size, so the carriers' own conduction of heat would leave a poor thermoelectric."]}, "run_times": {"this_property": ["r²SCAN+SOC single point with band energies, 3 runs (8 atoms, 72 k-points): from 6 s (bands at 17 k-points) to 11 s (bands at 44 k-points) on 16 vCPUs (AMD EPYC), summing to 26 s.", "r²SCAN+SOC single point with band energies, 3 runs (8 atoms, 72 k-points): from 28 s (bands at 9 k-points) to 43 s (bands at 8 k-points) on 4 vCPUs (Intel Xeon), summing to 1.8 min.", "Gaussian-process model of a hybrid's correction to the bands, 3 runs: 1 to 2 s each on 4 vCPUs (AMD EPYC), summing to 4 s.", "HSE06+SOC single point with band energies, 2 runs (8 atoms, 32 k-points, light settings): 92 s (bands at 13 k-points) and 2.5 min (bands at 18 k-points) on 16 vCPUs (AMD EPYC).", "r²SCAN+SOC single point with band energies (8 atoms, 72 k-points, bands at 62 k-points): 1.7 min on 16 vCPUs (Intel Xeon).", "BoltzTraP2, band interpolation and Boltzmann transport, 3 runs (8 atoms, 14 bands): from 22 s to 51 s (both of those: 119 irreducible k-points) on 4 vCPUs (AMD EPYC), summing to 1.9 min.", "Together these used 1.9 vCPU-hours."]}}